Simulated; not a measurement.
{"formula": "C5H11CuNO7S", "space_group": "P2_1", "property": "band gap and magnetic moments under pressure", "method": {"name": "r²SCAN+rVV10, from cells of slightly less and more volume with the shape and atoms relaxed, at 0 K", "program": "dft", "known_error": "In our tests of r²SCAN on nine mostly stiff crystals without moments, the gap's dE/d ln V was on average 1.0 eV from the measured one and its dE/dP 7 meV per GPa, though a soft crystal's error per GPa can be many times that, and those tests say nothing of a magnet's slopes."}, "notes": ["Its molecules, chains or layers are only weakly bound to one another, so the modulus, and any slope per GPa, is rough.", "The remaining notes are on the crystal's structure and ground state.", "r²SCAN binds monovalent Cu in oxides too weakly against divalent Cu and the metal, by about 0.1 eV for each Cu atom in our test against measurement. So it makes Cu₂O unstable against CuO and Cu, though the real one is stable.", "Without a U, the gap in r²SCAN+rVV10 of a compound with moments on an open d shell can be several times too narrow.", "r²SCAN+rVV10 can choose the wrong magnetic order, or give one to a crystal that really has none."], "caution": "Some of these results are doubtful; see the notes after them.", "structure": {"cell": {"a": 5.051, "b": 9.686, "c": 9.773, "beta": 103.14}, "sites": [["N", "2a", 0.1673, -0.0002, 0.2549], ["H", "2a", 0.0512, 0.9467, 0.0423], ["H", "2a", 0.3336, 0.6543, 0.2695], ["H", "2a", 0.2033, 0.3439, 0.2119], ["H", "2a", 0.1851, 0.105, 0.7632], ["H", "2a", 0.3359, 0.9458, 0.2434], ["H", "2a", 0.1944, 0.6393, 0.3974], ["H", "2a", 0.3531, 0.9603, 0.6299], ["H", "2a", 0.3925, 0.2254, 0.1322], ["H", "2a", 0.4159, 0.0199, 0.8637], ["H", "2a", 0.4664, 0.1338, 0.3644], ["H", "2a", 0.4718, 0.3739, 0.463], ["Cu", "2a", 0.0132, 0.891, 0.3932], ["C", "2a", 0.0331, 0.5029, 0.8806], ["C", "2a", 0.0916, 0.1887, 0.4141], ["C", "2a", 0.2217, 0.2361, 0.1826], ["C", "2a", 0.2529, 0.1391, 0.3087], ["C", "2a", 0.3034, 0.4398, 0.8712], ["O", "2a", 0.0946, 0.6168, 0.5599], ["O", "2a", 0.1692, 0.3045, 0.4721], ["O", "2a", 0.1678, 0.6741, 0.3014], ["O", "2a", 0.3163, 0.3812, 0.7555], ["O", "2a", 0.3534, 0.9189, 0.5367], ["O", "2a", 0.3589, 0.0582, 0.7683], ["O", "2a", 0.5, 0.4494, 0.9728], ["S", "2a", 0.0949, 0.6836, 0.9341]], "relaxed_in": "r²SCAN+rVV10", "starting_structure": "a measured one from the Crystallography Open Database"}, "values": {"gap_slope_with_pressure_meV_per_GPa": 20.8, "gap_slope_with_log_volume_eV": -0.46, "least_direct_gap_slope_with_log_volume_eV": -0.53, "log_moment_slope_with_log_volume": null, "hydrostatic_bulk_modulus_GPa": 22.2}, "ground_state": {"method": "r²SCAN+rVV10", "program": "dft", "energy_above_hull_meV_per_atom": 147, "band_gap_eV": 1.61, "magnetic_order": "antiferromagnetic"}, "notes_on_the_results": {"notes": ["With 2% less and more volume (steps of 0.02 in ln V), and the shape and atoms relaxed, in the same magnetic order, the pressure changes by +0.48 and −0.41 GPa, which is a bulk modulus of 22.2 GPa. Each 1% of volume changes a by 0.28%, b by 0.54% and c by 0.27%, and the angles too.", "The r²SCAN+rVV10 gap changes by +10 meV when squeezed and by −8 meV when stretched, so dE/d ln V is −0.46 eV and dE/dP is 20.8 meV per GPa.", "The least direct gap changes by +11 meV when squeezed and by −10 meV when stretched, so its dE/d ln V is −0.53 eV and its dE/dP is 23.7 meV per GPa.", "The moments are too weak for a slope, at 0.043 μB per atom. From the squeezed cell to the stretched one, the integral of the spin density's size is 0.043, 0.043 and 0.043 μB per atom.", "A slope of under 1 eV in the volume is within the method's error, so even its sign is unsure."]}, "run_times": {"this_property": ["r²SCAN+rVV10 relaxation in a fixed cell, 9 runs (104 atoms, 40 k-points, spin-polarised): from 1.9 min (5 steps) to 4.9 min (11 steps) on 16 vCPUs, summing to 31 min.", "r²SCAN+rVV10 single point with band energies, 3 runs (104 atoms, 40 k-points, bands at 67 k-points, spin-polarised): 2.9 to 5.3 min each on 16 vCPUs, summing to 11 min.", "Together these used 11 vCPU-hours."]}}